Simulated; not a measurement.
{"formula": "HfMoSn", "space_group": "I4mm", "property": "electric field gradients and quadrupole couplings", "method": {"name": "r²SCAN", "program": "dft", "known_error": "In our tests on 74 crystals, 83 quadrupole couplings of various elements lay typically 10% from the measured ones, and within 25% four times in five, though small ones can be far off."}, "notes": ["The gradients are for atoms at rest. Vzz is the tensor's principal value of largest size. A coupling is the size of eQVzz/h, for the isotope's tabulated quadrupole moment Q (Stone, IAEA, INDC(NDS)-0833, 2021).", "Spin–orbit coupling is left out, which can move the gradients at and beside Hf and Sn. In our tests it moved some heavy elements' by next to nothing, and Bi's in Bi₂Se₃ by over half."], "caution": "Some of these results are doubtful; see the notes after them.", "structure": {"cell": {"a": 3.545, "c": 9.164}, "sites": [["Hf", "2a", 0, 0, 0], ["Mo", "2a", 0, 0, 0.3441], ["Sn", "2a", 0, 0, 0.6817]], "relaxed_in": "r²SCAN", "starting_structure": "a calculated one from the Alexandria database"}, "values": {"sites": {"Hf": {"Vzz_1e21_V_per_m2": -8.16, "asymmetry": 0.0, "Vzz_axis": "along c (along its bonds to Mo and Sn)", "isotope": "177Hf", "quadrupole_coupling_size_MHz": 665, "highest_NQR_line_MHz": 142}, "Mo": {"Vzz_1e21_V_per_m2": -7.64, "asymmetry": 0.0, "isotope": "95Mo", "quadrupole_coupling_size_MHz": 4.07, "highest_NQR_line_MHz": 1.22}, "Sn": {"Vzz_1e21_V_per_m2": -6.08, "asymmetry": 0.0}}}, "ground_state": {"method": "r²SCAN", "program": "dft", "energy_above_hull_meV_per_atom": 80, "magnetic_order": "none"}, "notes_on_the_results": {"notes": ["At Mo and Sn, a coarser mesh of k-points may change the gradient by up to a quarter, or by 0.04 × 10²¹ V/m² where it is small.", "The remaining notes are on the crystal's structure and ground state.", "The ground state's bands, in r²SCAN, touch or overlap only slightly, and that functional can close a real gap.", "Spin–orbit coupling takes the ground state's density of states at the Fermi level from 0.13 to 0.17 per eV per atom."]}, "run_times": {"this_property": ["r²SCAN single point with electric field gradients (3 atoms, 18,432 k-points): 21 s on 16 vCPUs (AMD EPYC).", "r²SCAN single point with electric field gradients (3 atoms, 6,912 k-points): 33 s on 4 vCPUs (AMD EPYC).", "Together these used 7.8 vCPU-minutes."]}}